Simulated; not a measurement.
{"formula": "Cs2AgHgCl6", "space_group": "I4/mmm", "property": "magnetic ground state among collinear orders", "method": {"name": "r²SCAN+rVV10", "program": "dft", "known_error": "On insulators without a U in our tests, it told rightly whether a magnet has a net moment or is an antiferromagnet in 124 of 135, missed measured ordered moments by 0.4 μB on average, and gave an order to 9 of 22 that really have none. Its competing phases and elements may have used any of our builds. Put on one zero, their energies agreed within 0.13 meV per atom in nine of ten, but about one magnetic run in fifty ended in another state."}, "notes": ["The moments are spins alone, and a site's is that within a sphere whose radius is about 0.4 of its atom's shortest bond.", "A label such as Cl2 counts that element's sites, in the structure's order.", "The values with spin–orbit coupling rest on a further run, with no atom moved and the spins started along c. All the others leave it out."], "caution": "Some of these results are doubtful; see the notes after them.", "structure": {"cell": {"a": 7.427, "c": 10.515}, "sites": [["Cs", "4d", 0, 0.5, 0.25], ["Ag", "2a", 0, 0, 0], ["Hg", "2b", 0, 0, 0.5], ["Cl", "4e", 0, 0, 0.2709], ["Cl", "8h", 0.2344, 0.2344, 0]], "relaxed_in": "r²SCAN+rVV10", "starting_structure": "a calculated one, made by putting other elements into a structure from the Materials Project or the Crystallography Open Database and relaxing it with the learned potential PET-OMat"}, "values": {"magnetic_order": "antiferromagnetic", "kind_of_order_is_decided_in_this_method": true, "net_moment_μB_per_formula_unit": 0.0, "site_moments_μB": {"Ag": [0.28, -0.28], "Cl2": [0.09, -0.09]}, "with_spin_orbit": {"sizes_of_spin_moments_μB": {"Ag": 0.28}}, "without_it_on_the_same_k_points": {"sizes_of_spin_moments_μB": {"Ag": 0.29}}, "list_of_orders": [{"order": "the ground state's order (spins opposed in half of the Ag–Ag pairs at 7.43 Å)", "energy_meV_per_magnetic_atom": -11.5}, {"order": "parallel spins", "energy_meV_per_magnetic_atom": 0}, {"order": "spins opposed in 2/3 of the Ag–Ag pairs at 7.43 Å", "energy_meV_per_magnetic_atom": 2.7}, {"order": "no moments", "energy_meV_per_magnetic_atom": 16.6}]}, "ground_state": {"method": "r²SCAN+rVV10", "program": "dft", "energy_above_hull_meV_per_atom": 9}, "notes_on_the_results": {"notes": ["By their coarse meshes of k-points, the list's energies can be several meV off.", "Spins are opposed in half of the Ag–Ag pairs at 7.43 Å and in all at 10.51 Å. The spins form alternating (101) layers, 6.1 Å apart.", "This is the lowest state found from seven collinear starts. The list's distances and energies, per Ag, are from rougher runs with fewer k-points, on the structure relaxed from parallel spins. With the full k-points, and relaxed only where that promised a gain, this state lies 29 meV per Ag below parallel spins. Relaxing this order promised next to no gain, so its structure is the one to which the parallel start relaxed.", "In r²SCAN+rVV10, a gap as narrow as this crystal's is often half the real one, or less."]}}